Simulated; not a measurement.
{"formula": "CaAl2S4", "space_group": "Pnma", "property": "relaxed structure and formation energy", "method": {"name": "r²SCAN", "program": "dft", "known_error": "On compounds other than oxides and halides in our tests, it missed measured formation enthalpies by 0.06 eV per atom and volumes by 1.6% on average. Its competing phases and elements may have used any of our builds. Put on one zero, their energies agreed within 0.13 meV per atom in nine of ten, but about one magnetic run in fifty ended in another state."}, "notes": ["A learned potential took the relaxation's first steps, and DFT finished it. No distortion of lower symmetry was looked for, except any that an order of spins or orbitals brings, so the crystal may be unstable against one.", "The hull is built from a list of measured and predicted phases of these elements, in the same method. Most of those were relaxed by a learned potential and then loosely by DFT, which in a few left the potential's cell as it was.", "A label such as Al1 counts that element's sites, in the structure's order.", "The formation energy is relative to fcc Ca, fcc Al and orthorhombic S₈.", "The gap in r²SCAN is typically 20 to 30% too narrow, by our tests."], "structure": {"cell": {"a": 13.52, "b": 7.402, "c": 6.031}, "sites": [["Ca", "4c", 0.2368, 0.25, 0.4981], ["Al", "4a", 0, 0, 0], ["Al", "4c", 0.4261, 0.25, 0.0925], ["S", "4c", 0.0702, 0.25, 0.2132], ["S", "4c", 0.4217, 0.25, 0.7218], ["S", "8d", 0.142, 0.508, 0.7565]], "relaxed_in": "r²SCAN", "before_relaxation": {"source": "a guess, made by putting other elements into another crystal's structure, and relaxing or resizing it with learned potentials", "space_group": "Pnma", "cell": {"a": 13.534, "b": 7.453, "c": 6.014}, "sites": [["Ca", "4c", 0.2355, 0.25, 0.4992], ["Al", "4a", 0, 0, 0], ["Al", "4c", 0.424, 0.25, 0.0933], ["S", "4c", 0.0689, 0.25, 0.2152], ["S", "4c", 0.4214, 0.25, 0.7225], ["S", "8d", 0.1432, 0.5089, 0.7586]]}}, "values": {"formation_energy_eV_per_atom": -1.61, "energy_above_hull_meV_per_atom": 29, "cohesive_energy_eV_per_atom": 4.62, "band_gap_eV": 3.36, "gap_is_direct": true, "least_direct_gap_eV": 3.36, "density_g_per_cm3": 2.45, "volume_Å3_per_atom": 21.56, "magnetic_order": "none", "dimensions_of_bonding": 3, "is_polar": false, "nearest_neighbours_Å": {"Al–S": 2.24, "Ca–S": 2.78}, "neighbours": {"Ca": "6 S (2 at 2.78, 3 at 2.83 and 1 at 2.84 Å) [CaS₆ octahedron, angles 75 to 99°]", "Al1": "6 S (2 at 2.42, 2 at 2.44 and 2 at 2.52 Å) [AlS₆ octahedron, angles 83 to 97°]", "Al2": "4 S (3 at 2.24 and 1 at 2.27 Å) [AlS₄ tetrahedron, angles 97 to 123°]", "S1": "3 Al (1 at 2.27 and 2 at 2.44 Å) and 1 Ca at 2.83 Å", "S2": "3 Al (1 at 2.24 and 2 at 2.52 Å) and 1 Ca at 2.84 Å", "S3": "2 Al at 2.24 and 2.42 Å (88° apart) and 2 Ca at 2.78 and 2.83 Å"}, "shortest_distances_of_other_pairs_Å": {"Al–Al": 3.23, "Ca–Al": 3.54}, "lowest_mixture_of_other_formulas": [{"formula": "Al2S3", "space_group": "I4_1/amd", "share_of_atoms": 0.714, "formation_energy_eV_per_atom": -1.244, "structure_is_from": "the Materials Project"}, {"formula": "CaS", "space_group": "Fm-3m", "share_of_atoms": 0.286, "formation_energy_eV_per_atom": -2.461, "structure_is_from": "the Materials Project"}], "energy_above_that_mixture_meV_per_atom": -18}, "measured": ["Measured on CaAl2S4 (Fddd): band gap 4.83 eV (single crystal, 13 K, optical absorption).", "Measured on CaAl2S4 (Fddd): band gap 4.63 eV (single crystal, 300 K, optical energy gap).", "Measured on CaAl2S4 (Fddd): optical gap 4.83 eV (at 13 K, by optical absorption, on a single crystal)."], "notes_on_the_results": {"notes": ["Through its 6 S, Ca shares edges with 3 Al, and corners with 4 Ca (Ca–S–Ca 117°) and 8 Al. Through its 6 S, Al1 shares edges with 2 Ca and 4 Al, and corners with 4 Ca and 2 Al (Al–S–Al 121°). Through its 4 S, Al2 shares edges with 1 Ca and 2 Al, and corners with 4 Ca and 2 Al (Al–S–Al 121°).", "The crystal lies 29 meV per atom above another structure of this formula, one from the Materials Project in space group Fddd. That structure has a formation energy of −1.638 eV per atom and 21.9 Å³ per atom, and is listed with 56 atoms in its primitive cell. On its own mesh of k-points, that structure's gap is 3.9 eV in r²SCAN. The Materials Project or the COD lists a sample in that space group.", "The relaxed crystal is itself among the listed phases, one built by analogy with a form of MgAl₂S₄.", "No moments survive from a start with parallel spins.", "The band gap is direct, at Γ."]}, "run_times": {"relaxation_and_ground_state": ["The learned potential PET-MAD, first guess at the structure, which DFT may not use (28 atoms): 10 s on 4 vCPUs (AMD EPYC).", "r²SCAN single point (28 atoms, 18 k-points, spin-polarised): 21 s on 4 vCPUs (AMD EPYC).", "r²SCAN single point (28 atoms, 64 k-points): 10 s on 16 vCPUs (AMD EPYC).", "r²SCAN relaxation (28 atoms, 18 k-points, 5 steps): 11 s on 16 vCPUs (AMD EPYC).", "r²SCAN single point with band energies (28 atoms, 18 k-points, bands at 36 k-points): 13 s on 16 vCPUs (AMD EPYC).", "r²SCAN single point with band energies (28 atoms, 18 k-points, bands at 4 k-points): 14 s on 4 vCPUs (AMD EPYC).", "Together these used 12 vCPU-minutes."]}}